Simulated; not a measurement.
{"film": "amorphous In₂O₃", "defect": "a proton", "series": "Protons in whole cells of amorphous In–Ga–Zn oxides, from film to film", "method": "Plane-wave PAW DFT in our DFT code, at the one k-point (¼, ¼, ¼) and at the film's own fixed lattice. r²SCAN found the structures, with the middle of a smooth cutoff at 330 eV in the searches and then at 540 eV. HSE06, DD-PBE0 and HISS are single points at those structures, at 510 eV. DD-PBE0 has 1/ε∞ = 0.243 of exact exchange, by the film's calculated ε∞, and HISS is a double range-separated hybrid. An even number of electrons was relaxed without spin, and then tested for a lower magnetic state in r²SCAN, but not in the hybrids. \"HSE06, relaxed\" has each structure converged again in HSE06. The search alone was at the k-point (½, ½, ½). A site is named by the metals about its O in the perfect film. The proton was relaxed from three starts on every O, and from more on the lower ones, with no anneal of the film. The hydride was relaxed in holes throughout the cell, and again about the lowest. A minimum or a hop wasn't kept if its atoms that move over 0.5 Å are 20 or more, and form a chain across the cell, and so join their own images. A glass can relax for good when it's disturbed. So at low or limiting minima the defect was undone and the film relaxed, and any gain of over 0.05 eV was added back there, and at each minimum that is nearer to that film than to the first. That test can miss a gain, so a low site may still owe some of its depth to one. It can also find a gain that a form hadn't taken, which puts that form too high. At −1, H was also searched throughout the cell as a hydroxyl beside two electrons that metals trap, mostly by drawing two metals together as the O between them made way. That search was at (¼, ¼, ¼), and passed over any form whose undoing left the glass itself lower. Each such form has its own correction for images. It had no hops, so how fast it arises is unknown. Hops between those minima were then tried in rounds, the likeliest to carry the flow first, by nudged elastic bands or from guessed saddles, and each saddle was converged and relaxed down both sides. It gets the lesser of their gains, and lies no lower than either. A converged elastic band also joins its own ends, at its top, and a low one that failed to was run longer, with twice the images. A band can step over a narrow saddle or a gain, or pass through a minimum or a hop that spans the cell, and so may join its ends too low. The search paired only minima whose O lie within 3.5 Å in the perfect film, and tried at most two hops between two O. But the film can shift two O together, so a last stage also allowed pairs whose O lie further apart, and any hop that was guessed to be low. It tried those that were likely to lower the way across, in up to six rounds. The long-range barrier is the top of the lowest way that was found from a site to its own periodic image, over the cell's lowest site, without the zero-point energy. The diffusivity D is that of one defect in equilibrium on the whole periodic network, as the mean of three axes. The search aims at the lowest way in any direction, so D is often that of one channel, which repeats from cell to cell. Rates are from harmonic transition-state theory with quantum modes and no thermal expansion, times Skodje and Truhlar's tunnelling factor for a parabolic barrier. A prefactor is one saddle's rate divided by exp(−barrier/kT), so it includes the zero-point energy, which the barrier leaves out. Every method's rate has r²SCAN's prefactor, in which any other mode within 15 cm⁻¹ of zero counts as 15. The modes are the whole cell's, at the search's settings. A site's share of the time includes its vibrations' free energy, and a rate from the lowest site counts only for that site's share. Only the sites and saddles that matter most were converged at 540 eV, and have their own hybrids and modes. The rest keep the search's energies, moved as those moved on average, though a hybrid can reorder them by a few tenths of an eV. A linear fit of ours, of the hybrids' energies to interatomic distances, then picked any further minima of charge +1 that a hybrid might put under the lowest, and up to three of those were converged too. One was passed over if it lay in another relaxed film, or if its own or a neighbour's undoing showed a gain in r²SCAN, or by that fit one of over half its depth in a hybrid. No value is the fit's. It also picked saddles to converge, where their assumed heights made a hybrid's way across seem too low or too high. A step's free energy is never taken as lower than that of either end. Where unconverged minima more than halved D in that way, the weightiest were converged too. A missed hop would make D too low, and a missed deeper site too high. A real film also has rarer and deeper sites than one cell, and other defects that trap, so fewer defects should move more slowly there. A formation energy has the Fermi level at the same method's conduction edge, with the atoms at rest, counts O from ½O₂ and H from ½H₂, and has Kumagai and Oba's correction for a charge's images, as the mean over the cell's converged structures at that charge. The level is the Fermi level at which the lowest forms that were found at the two charges tie, wherever they lie in the cell. It's counted from that edge, so one in the gap is negative. D at the edge is for the Fermi level at the conduction edge, if the proton freely becomes the cell's lowest hydride or, where that was searched, its lowest hydroxyl beside two trapped electrons, which are assumed not to move. It counts H's own three modes in each. A hydride can in fact hop, which may raise it by several decades where the (+1/−1) level is in the gap, while a lower form at −1 would lower it. In, Ga and Zn count as bonded to O within 2.65, 2.35 and 2.5 Å, and to H within 2.45, 2.2 and 2.25. A bond to O is broken or made if it passes that by 0.15 Å on both sides.", "film's_making": "The film is modelled by 7 cubic, periodic and stoichiometric cells of 180 atoms, with no surface and no hydrogen of their own. A learned potential cooled each from a melt, at 30 K/ps from 1,900 to 700 K, at no pressure. Most compositions were cooled more slowly, but those like this one then tend to crystallise. 5 more of this film's cells were dropped for beginning to crystallise. r²SCAN relaxed the cells to zero pressure, though a cube keeps a shear stress of about 1 GPa, and aged them: it put a vacancy (neutral, and +2) or a proton at each O, or a hydride beside each metal atom, relaxed, undid that and relaxed again, and kept any form that was over 0.04 eV lower with no O–O or metal–metal bond. A wider search can still find lower ones. A sputtered or ALD film isn't made so, and its structure may differ.", "known_errors": "In six cells of different compositions, r²SCAN's search went on with more starts at every O and about 70% more hops, but within its limits on which minima it pairs. That moved the barrier by at most 0.04 eV (3%), and D at 300 °C by at most 0.4 of a decade. An anneal by a learned potential, of 32 ps at up to 900 K, then led to a deeper site in two, by 0.12 and 0.18 eV (9 and 15% of the barrier, and about a decade in D), or in all six, by up to 0.5, if changes that span the cell count. In 14 cells the lowest site and the two weightiest saddles were converged again in a cell eight times as large, in r²SCAN at the lower cutoff and with no new search. The heights of 27 saddles moved by 0.12 eV (root mean square; 9% of the mean barrier), and by up to 0.3, while 1 didn't converge. None of those cells was of lowered density. Some of a site's depth in a hybrid may be a gain of the film's that r²SCAN lacks. The remaining tests were of single hops in such films. At the full cutoff and with opposite finite differences, 12 hops' r²SCAN prefactors moved by 0.08 of a decade (root mean square; 20%), but the harmonic approximation itself wasn't tested. At the same structures, 31 r²SCAN barriers differed in VASP by 0.05 eV (root mean square; 6%). Against the RPA at the same structures, 36 barriers of defects with H were on average 12% lower in r²SCAN, and 7 to 8% in HSE06 and DD-PBE0, while HISS's scattered by 12%. For 24 of bare vacancies, the root mean square difference was 5% in HSE06 and DD-PBE0, 10% in r²SCAN and 14% in HISS.", "lab_check": "For H⁺ in crystalline In₂O₃, HSE06's diffusivity at 450 °C was 6 times the measured one, within our bar of 30 times, but its activation energy was 44% (0.21 eV) too high, which misses our bar of 25%. In amorphous InGaZnO₄, HSE06's diffusivity (a geometric mean of eight cells) was off from four measured ones by a factor of 12 (from the logarithms' root mean square), within the bar of 30, being about 12 times too low at 100 °C and 19 times too high at 400. Its activation energy was 54% (0.44 eV) over the slope through those four, which misses the bar of 25%, and the other methods' were 46 to 68% over. The search was widened after the first comparison, in which HSE06 had a factor of 14 and 61%. The four are from one study, by way of a later paper's figure, of films rich in H whose ratio we took to be 1:1:1, and don't lie on one line: deuterium's slope up to 200 °C is 0.89 eV, and H's from 300 °C is 1.29. In crystalline ZnO, where we set no bar as measured slopes disagree, HSE06's diffusivity at 300 °C was about 85 times two measured ones, which traps may lower. Models of films' anneals and transistors' drift that were built on like calculations have missed their tests against measurements.", "cell": {"name": "cell 7", "atoms": "In72 O108", "side_Å": 13.59, "film's_density_g/cm³": 6.77, "defects_per_cm³": "4e+20"}, "search": "480 relaxations and 373 tried hops (13 of them in the last stage) gave 311 minima and 308 saddles that were kept. Of those, 6 sites and 17 tops were converged at 540 eV and kept, which in r²SCAN at 300 °C have 100% of the defect's time and 75% of the resistance. The main ones are given.", "lowest_sites": [{"site": "O 157 (In3)", "hydrogen": [{"nearest_O_Å": 0.966, "next_O_Å": 2.5, "between_those_O_Å": 3.22, "nearest_O's_metals": "In at 2.22 Å (6 O), In at 2.30 Å (5 O), In at 2.44 Å (6 O)", "Bader_charge_e": 0.6}], "film's_change": {"furthest_move": "In by 1.57 Å", "move_over_0.5_Å": "2 In and 9 O", "bonds_broken": "7 In–O", "bonds_made": "9 In–O"}, "over_the_lowest_eV": {"r²SCAN": 0.0, "HSE06": 0.21, "DD-PBE0": 0.19, "HISS": 0.57, "HSE06, relaxed": 0.19}, "share_of_the_defect's_time_in_r²SCAN": {"100 °C": "98%", "400 °C": "81%"}, "notes": ["Here or in a minimum beside it the film itself has relaxed for good, for which 0.05 eV, from the search, was added to every method's energy."]}, {"site": "O 157 (In3)", "hydrogen": [{"nearest_O_Å": 0.974, "next_O_Å": 2.05, "between_those_O_Å": 2.93, "nearest_O's_metals": "In at 2.19 Å (5 O), In at 2.31 Å (6 O), In at 2.47 Å (5 O)", "Bader_charge_e": 0.6}], "film's_change": {"furthest_move": "O by 1.05 Å", "move_over_0.5_Å": "2 O and 2 In", "bonds_broken": "3 In–O", "bonds_made": "3 In–O"}, "over_the_lowest_eV": {"r²SCAN": 0.14, "HSE06": 0.1, "DD-PBE0": 0.09, "HISS": 0.14, "HSE06, relaxed": 0.08}, "share_of_the_defect's_time_in_r²SCAN": {"100 °C": "2%", "400 °C": "16%"}}, {"site": "O 96 (In3)", "hydrogen": [{"nearest_O_Å": 0.993, "next_O_Å": 1.8, "between_those_O_Å": 2.75, "nearest_O's_metals": "In at 2.19 Å (5 O), In at 2.28 Å (6 O), In at 2.64 Å (6 O)", "Bader_charge_e": 0.61}], "film's_change": {"furthest_move": "In by 0.42 Å", "bonds_made": "1 In–O"}, "over_the_lowest_eV": {"r²SCAN": 0.17, "HSE06": 0.0, "DD-PBE0": 0.0, "HISS": 0.0, "HSE06, relaxed": 0.0}, "share_of_the_defect's_time_in_r²SCAN": {"100 °C": "0%", "400 °C": "2%"}}, {"site": "O 110 (In4)", "hydrogen": [{"nearest_O_Å": 1.027, "next_O_Å": 1.52, "between_those_O_Å": 2.55, "nearest_O's_metals": "In at 2.14 Å (5 O), In at 2.28 Å (5 O), In at 2.34 Å (6 O)", "Bader_charge_e": 0.63}], "film's_change": {"furthest_move": "O by 0.49 Å", "bonds_broken": "1 In–O"}, "over_the_lowest_eV": {"r²SCAN": 0.23, "HSE06": 0.02, "DD-PBE0": 0.02, "HISS": 0.0, "HSE06, relaxed": 0.03}, "share_of_the_defect's_time_in_r²SCAN": {"100 °C": "0%", "400 °C": "0%"}}], "lowest_way_across_in_r²SCAN": {"steps": 29, "sites": "O 167 (In4), O 73 (In4), O 142 (In3), O 140 (In3), O 116 (In3), O 76 (In4), O 147 (In3), O 173 (In3), O 164 (In3), O 157 (In3), O 128 (In3), O 107 (In3), O 90 (In4), O 160 (In3), O 132 (In3), O 167 (In4)"}, "limiting_steps": [{"step": "the proton moves to another O", "top": "a saddle", "sites": ["In3", "In4"], "H_moves_Å": 2.29, "film's_change": {"furthest_move": "O by 0.75 Å", "move_over_0.5_Å": "1 O", "bonds_broken": "1 In–O", "bonds_made": "1 In–O"}, "hydrogen": [{"nearest_O_Å": 1.217, "next_O_Å": 1.28, "between_those_O_Å": 2.49, "nearest_O's_metals": "In at 2.07 Å (5 O), In at 2.35 Å (5 O), In at 2.56 Å (6 O)", "Bader_charge_e": 0.59}], "atoms_within_3.5_Å_of_the_moving_H_xyz": "H 0.00 0.00 0.00; O 0.84 0.53 -0.71; O -0.79 -0.60 0.81; In -1.56 1.17 -1.33; In 0.72 -2.07 1.07; O -1.25 -0.78 -2.02; In 2.20 0.92 0.81; O -1.68 2.31 0.44; In -2.18 -1.88 -0.39; O 2.02 -0.73 2.07; O 0.93 1.76 2.43; O -3.28 0.22 -0.30; In -2.77 0.72 1.74; O -0.58 -3.34 -0.17; In 1.64 1.63 -2.62", "imaginary_wavenumber_cm⁻¹": 1134, "over_the_lowest_site_eV": {"r²SCAN": 1.43, "HSE06": 1.23, "DD-PBE0": 1.23, "HISS": 1.24, "HSE06, relaxed": 1.24}, "prefactor_from_r²SCAN's_lowest_site_THz": {"100 °C": 32.0, "200 °C": 16.0, "300 °C": 11.0, "400 °C": 8.0}, "share_of_the_network's_resistance_in_r²SCAN": {"100 °C": "41%", "400 °C": "30%"}, "sets_the_barrier_in": ["r²SCAN", "HSE06", "DD-PBE0"]}, {"step": "the proton moves to another O", "top": "a saddle", "sites": ["In4", "In4"], "H_moves_Å": 1.26, "film's_change": {"furthest_move": "O by 0.85 Å", "move_over_0.5_Å": "2 O and 1 In", "bonds_broken": "2 In–O", "bonds_made": "3 In–O"}, "hydrogen": [{"nearest_O_Å": 1.157, "next_O_Å": 1.33, "between_those_O_Å": 2.48, "nearest_O's_metals": "In at 2.18 Å (5 O), In at 2.46 Å (6 O), In at 2.49 Å (6 O), In at 2.50 Å (6 O)", "Bader_charge_e": 0.6}], "atoms_within_3.5_Å_of_the_moving_H_xyz": "H 0.00 0.00 0.00; O -0.58 -0.88 -0.48; O 0.76 0.92 0.57; In 1.10 -0.52 2.23; O -1.43 1.86 -1.14; In -2.63 0.27 0.24; In 0.94 -2.44 -0.52; O 2.33 -1.22 0.49; In 2.52 0.40 -0.81; In -0.77 0.48 -2.56; In -0.51 2.78 0.49; O 1.43 -0.04 -2.52; O -1.90 1.51 1.66; O -0.03 -2.30 2.48; O -2.99 -0.29 -1.78", "imaginary_wavenumber_cm⁻¹": 686, "over_the_lowest_site_eV": {"r²SCAN": 1.36, "HSE06": 1.06, "DD-PBE0": 1.07, "HISS": 0.98, "HSE06, relaxed": 1.09}, "prefactor_from_r²SCAN's_lowest_site_THz": {"100 °C": 6.0, "200 °C": 4.7, "300 °C": 3.8, "400 °C": 3.1}, "share_of_the_network's_resistance_in_r²SCAN": {"100 °C": "22%", "400 °C": "24%"}}, {"step": "the proton turns on its O", "top": "a saddle", "sites": ["In4"], "H_moves_Å": 2.23, "film's_change": {"furthest_move": "O by 0.70 Å", "move_over_0.5_Å": "1 O and 1 In", "bonds_broken": "1 In–O", "bonds_made": "1 In–O"}, "hydrogen": [{"nearest_O_Å": 0.965, "next_O_Å": 2.77, "between_those_O_Å": 2.99, "nearest_O's_metals": "In at 2.24 Å (6 O), In at 2.35 Å (5 O), In at 2.36 Å (6 O)", "Bader_charge_e": 0.54}], "atoms_within_3.5_Å_of_the_moving_H_xyz": "H 0.00 0.00 0.00; O 0.00 0.21 0.94; In 2.26 -0.85 -0.47; In -1.53 1.83 0.81; O -0.31 2.64 -0.78; In 0.56 -1.35 2.63; In 1.51 1.62 2.06; O -2.77 1.08 -0.80; O 1.22 -2.43 -1.50; O 2.96 0.70 0.86; O 2.50 0.71 -1.85; O 2.17 -2.00 1.30; O -0.46 -2.85 1.56; In -1.49 1.98 -2.31", "imaginary_wavenumber_cm⁻¹": 198, "over_the_lowest_site_eV": {"r²SCAN": 1.46, "HSE06": 1.2, "DD-PBE0": 1.2, "HISS": 1.06, "HSE06, relaxed": 1.2}, "prefactor_from_r²SCAN's_lowest_site_THz": {"100 °C": 1.6, "200 °C": 2.6, "300 °C": 3.4, "400 °C": 4.0}, "share_of_the_network's_resistance_in_r²SCAN": {"100 °C": "1%", "400 °C": "7%"}}, {"step": "the proton moves to another O", "top": "a saddle", "sites": ["In3", "In4"], "H_moves_Å": 1.18, "film's_change": {"furthest_move": "O by 0.62 Å", "move_over_0.5_Å": "1 O", "bonds_broken": "1 In–O", "bonds_made": "1 In–O"}, "hydrogen": [{"nearest_O_Å": 1.227, "next_O_Å": 1.26, "between_those_O_Å": 2.43, "nearest_O's_metals": "In at 2.17 Å (6 O), In at 2.20 Å (6 O), In at 2.37 Å (6 O), In at 2.43 Å (6 O)", "Bader_charge_e": 0.61}], "atoms_within_3.5_Å_of_the_moving_H_xyz": "H 0.00 0.00 0.00; O 0.70 -0.24 0.98; O -0.90 0.57 -0.66; In -0.43 1.91 1.06; In -0.70 -1.48 2.08; O -1.94 0.44 1.81; O -1.71 -2.13 0.28; In -2.79 -0.22 -0.01; O 1.32 2.51 0.14; In 2.36 -1.60 0.53; In -0.71 1.03 -2.69; O 1.38 0.42 -2.74; O 1.97 -2.34 -1.38; O 0.97 -2.89 1.63; In 1.92 2.24 -1.84; In 1.82 0.48 2.94", "imaginary_wavenumber_cm⁻¹": 1133, "over_the_lowest_site_eV": {"r²SCAN": 1.26, "HSE06": 1.12, "DD-PBE0": 1.13, "HISS": 1.21, "HSE06, relaxed": 1.14}, "prefactor_from_r²SCAN's_lowest_site_THz": {"100 °C": 23.0, "200 °C": 12.0, "300 °C": 8.2, "400 °C": 6.1}, "share_of_the_network's_resistance_in_r²SCAN": {"100 °C": "0%", "400 °C": "2%"}, "sets_the_barrier_in": ["HISS"]}, {"step": "the proton moves to another O", "top": "a saddle", "sites": ["In3", "In3"], "H_moves_Å": 1.41, "film's_change": {"furthest_move": "In by 0.77 Å", "move_over_0.5_Å": "2 In", "bonds_broken": "2 In–O", "bonds_made": "2 In–O"}, "hydrogen": [{"nearest_O_Å": 1.143, "next_O_Å": 1.3, "between_those_O_Å": 2.39, "nearest_O's_metals": "In at 2.14 Å (5 O), In at 2.16 Å (6 O), In at 2.26 Å (6 O)", "Bader_charge_e": 0.59}], "atoms_within_3.5_Å_of_the_moving_H_xyz": "H 0.00 0.00 0.00; O 0.17 0.71 0.88; O 0.30 -0.59 -1.12; In 1.34 1.36 -0.95; In -0.70 -2.34 -0.40; In 0.98 -0.64 2.36; O 0.46 -2.53 1.35; In -1.32 1.80 1.97; In -0.98 0.02 -2.82; O -2.11 -1.34 -1.70; O 0.21 1.69 -2.65; O -2.42 -1.85 0.96; O 3.08 0.90 0.10", "imaginary_wavenumber_cm⁻¹": 593, "over_the_lowest_site_eV": {"r²SCAN": 1.28, "HSE06": 1.25, "DD-PBE0": 1.24, "HISS": 1.37, "HSE06, relaxed": 1.24}, "prefactor_from_r²SCAN's_lowest_site_THz": {"100 °C": 71.0, "200 °C": 46.0, "300 °C": 34.0, "400 °C": 27.0}, "share_of_the_network's_resistance_in_r²SCAN": {"100 °C": "0%", "400 °C": "1%"}, "sets_the_barrier_in": ["HSE06, relaxed"]}], "long-range_barrier_eV": {"r²SCAN": 1.43, "HSE06": 1.23, "DD-PBE0": 1.24, "HISS": 1.21, "HSE06, relaxed": 1.24}, "its_range_across_methods": {"eV": 0.23, "percent_of_their_mean": 18}, "that_barrier_plus_the_lowest_site's_formation_energy_eV": {"r²SCAN": -0.44, "HSE06": -0.3, "DD-PBE0": -0.02, "HISS": 0.08, "HSE06, relaxed": -0.28}, "level_(+1/−1)_between_the_lowest_forms,_with_H⁻_alone_at_−1,_from_the_conduction_edge_eV": {"r²SCAN": 1.62, "HSE06": 1.38, "DD-PBE0": 1.1, "HISS": 0.96, "HSE06, relaxed": 1.35}, "that_level_with_the_lower_of_H⁻_and_a_hydroxyl_beside_two_trapped_electrons_eV": {"r²SCAN": 1.05, "HSE06": 0.92, "DD-PBE0": 0.63, "HISS": 0.65, "HSE06, relaxed": 0.87}, "methods_agree_on_that_one's_sign": true, "diffusivity": {"100 °C": {"log10_of_D_in_cm²/s": {"r²SCAN": -20.1, "HSE06": -17.0, "DD-PBE0": -17.1, "HISS": -17.1, "HSE06, relaxed": -17.2}, "range_in_decades": 3.1, "log10_of_D_at_the_edge": "the same", "proton's_over_deuteron's_in_r²SCAN": 3.7}, "200 °C": {"log10_of_D_in_cm²/s": {"r²SCAN": -16.3, "HSE06": -13.9, "DD-PBE0": -14.0, "HISS": -14.0, "HSE06, relaxed": -14.0}, "range_in_decades": 2.4, "log10_of_D_at_the_edge": "the same", "proton's_over_deuteron's_in_r²SCAN": 2.6}, "300 °C": {"log10_of_D_in_cm²/s": {"r²SCAN": -13.8, "HSE06": -11.9, "DD-PBE0": -11.9, "HISS": -12.0, "HSE06, relaxed": -12.0}, "range_in_decades": 1.9, "log10_of_D_at_the_edge": "the same", "proton's_over_deuteron's_in_r²SCAN": 2.2}, "400 °C": {"log10_of_D_in_cm²/s": {"r²SCAN": -12.1, "HSE06": -10.4, "DD-PBE0": -10.5, "HISS": -10.5, "HSE06, relaxed": -10.6}, "range_in_decades": 1.6, "log10_of_D_at_the_edge": "the same", "proton's_over_deuteron's_in_r²SCAN": 1.9}}, "Arrhenius_fit_of_D": {"activation_energy_eV": {"r²SCAN": 1.34, "HSE06": 1.09, "DD-PBE0": 1.09, "HISS": 1.11, "HSE06, relaxed": 1.09}, "log10_of_D0_in_cm²/s": {"r²SCAN": -2.0, "HSE06": -2.3, "DD-PBE0": -2.4, "HISS": -2.2, "HSE06, relaxed": -2.4}}, "notes": ["In the search, the defect was undone at 74 minima of charge +1, and gains of up to 0.05 eV were added back at 4 of all 311.", "Of the minima that the fit picked, 1 was converged and kept."], "run_times": ["rough r²SCAN relaxations of a search, in our DFT code, 28 runs (180 atoms): 23 to 166 s each on 8 vCPUs (AMD EPYC).", "rough r²SCAN searches for saddles, from guesses or nudged elastic bands, with their descents, in our DFT code, 116 runs (181 atoms): 30 to 104 s each on one H200.", "rough r²SCAN searches for saddles, from guesses or nudged elastic bands, with their descents, in our DFT code, 4 runs (181 atoms): 46 to 69 s each on one H100.", "rough r²SCAN relaxations of a search, in our DFT code, 47 runs (180 atoms): 7 to 17 s each on one H200.", "rough r²SCAN relaxations of a search, in our DFT code, 3 runs (180 atoms): 9 to 11 s each on one H100.", "rough r²SCAN nudged elastic bands with twice the images, and their saddles and descents, in our DFT code (181 atoms): 39 s on one H200.", "rough r²SCAN searches for saddles, from guesses or nudged elastic bands, with their descents, in our DFT code, 13 runs (181 atoms): 214 to 1,274 s each on 8 vCPUs (AMD EPYC, Intel Xeon).", "r²SCAN relaxation and single point, in our DFT code, 5 runs (181 atoms): 13 to 18 s each on one H200.", "single points in HSE06, DD-PBE0, HISS, with the search for lower states, in our DFT code, 17 runs (181 atoms): 40 to 74 s each on one H200.", "HSE06 relaxation and single point, in our DFT code, 5 runs (181 atoms): 23 to 32 s each on one H200.", "the whole cell's rough r²SCAN force constants, by finite differences, in our DFT code, 16 runs (181 atoms): 152 to 194 s each on one H200.", "r²SCAN saddle search and single point, in our DFT code, 12 runs (181 atoms): 13 to 20 s each on one H200.", "HSE06 saddle search and single point, in our DFT code, 12 runs (181 atoms): 32 to 81 s each on one H200.", "the whole cell's rough r²SCAN force constants, by finite differences, in our DFT code, 7 runs (181 atoms): 152 to 225 s each on one H100.", "the molecule H₂ in each method, in our DFT code (2 atoms): 69 s on one H200.", "r²SCAN saddle search and single point, in our DFT code, 5 runs (181 atoms): 287 to 629 s each on 8 vCPUs (AMD EPYC, Intel Xeon).", "single points in HSE06, DD-PBE0, HISS, with the search for lower states, in our DFT code, 6 runs (181 atoms): 43 to 68 s each on one H100.", "HSE06 saddle search and single point, in our DFT code, 5 runs (181 atoms): 32 to 61 s each on one H100.", "r²SCAN relaxation and single point, in our DFT code (181 atoms): 254 s on 8 vCPUs (AMD EPYC).", "HSE06 relaxation and single point, in our DFT code (181 atoms): 30 s on one H100."]}